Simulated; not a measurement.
{"formula": "La4Cu2In5", "space_group": "P2/m", "property": "relaxed structure and formation energy", "method": {"name": "r²SCAN", "program": "dft", "known_error": "On alloys and other crystals with few anions or none in our tests, it missed measured formation enthalpies by 0.05 eV per atom and volumes by 1.5% on average. Its competing phases and elements may have used any of our builds. Put on one zero, their energies agreed within 0.13 meV per atom in nine of ten, but about one magnetic run in fifty ended in another state."}, "notes": ["A learned potential took the relaxation's first steps, and DFT finished it. No distortion of lower symmetry was looked for, except any that an order of spins or orbitals brings, so the crystal may be unstable against one.", "The hull is built from a list of measured and predicted phases of these elements, in the same method. Most of those were relaxed by a learned potential and then loosely by DFT, which in a few left the potential's cell as it was.", "In our tests the cohesive energies of 22 transition metals missed by 0.4 eV per atom on average, and a compound carries its elements' errors in proportion.", "The states at the Fermi level are averaged over about 0.1 eV.", "A label such as La1 counts that element's sites, in the structure's order.", "The formation energy is relative to double hcp La, fcc Cu and tetragonal In.", "Our list of phases has no other structure of this formula, so none was compared."], "values": {"formation_energy_eV_per_atom": -0.453, "energy_above_hull_meV_per_atom": 108, "cohesive_energy_eV_per_atom": 3.68, "band_gap_eV": 0.0, "states_at_fermi_level_per_eV_per_atom": 0.82, "unenhanced_sommerfeld_coefficient_mJ_per_K2_per_mol_of_atoms": 1.93, "density_g_per_cm3": 6.98, "volume_Å3_per_atom": 27.19, "magnetic_order": "none", "dimensions_of_bonding": 3, "is_polar": false, "nearest_neighbours_Å": {"Cu–Cu": 2.64, "Cu–In": 2.98, "In–In": 3.03, "La–Cu": 3.07}, "neighbours": {"La1": "4 Cu (2 at 3.07 and 2 at 3.08 Å), 6 In (2 at 3.41, 2 at 3.43 and 2 at 3.48 Å) and 2 La at 3.82 Å", "La2": "2 Cu at 3.14 Å, 8 In at 3.39 to 3.51 Å and 3 La (2 at 3.82 and 1 at 3.90 Å)", "Cu": "1 Cu at 2.64 Å, 2 In at 2.98 and 3.05 Å and 6 La (2 at 3.07, 2 at 3.08 and 2 at 3.14 Å)", "In1": "4 In (2 at 3.03 and 2 at 3.07 Å) and 4 La at 3.41 Å", "In2": "1 Cu at 3.05 Å, 2 In at 3.07 and 3.12 Å and 6 La (2 at 3.43, 2 at 3.45 and 2 at 3.48 Å)", "In3": "1 Cu at 2.98 Å, 2 In at 3.03 and 3.12 Å and 6 La (2 at 3.39, 2 at 3.41 and 2 at 3.51 Å)"}, "lowest_mixture_of_other_formulas": [{"formula": "LaIn", "space_group": "I4/mmm", "share_of_atoms": 0.382, "formation_energy_eV_per_atom": -0.66, "structure_is_from": "our own calculations"}, {"formula": "La3In5", "space_group": "Cmcm", "share_of_atoms": 0.364, "formation_energy_eV_per_atom": -0.686, "structure_is_by_analogy": true}, {"formula": "LaCu5In", "space_group": "Pnnm", "share_of_atoms": 0.255, "formation_energy_eV_per_atom": -0.233, "structure_is_from": "the Materials Project"}], "energy_above_that_mixture_meV_per_atom": 108}, "structure": {"cell": {"a": 7.845, "b": 3.815, "c": 10.02, "beta": 94.28}, "sites": [["La", "2m", 0.2573, 0, 0.5553], ["La", "2m", 0.3308, 0, 0.133], ["Cu", "2n", 0.441, 0.5, 0.3734], ["In", "1b", 0, 0.5, 0], ["In", "2n", 0.0557, 0.5, 0.3062], ["In", "2n", 0.3109, 0.5, 0.838]], "relaxed_in": "r²SCAN", "before_relaxation": {"source": "a calculated one from the Alexandria database", "space_group": "P2/m", "cell": {"a": 7.961, "b": 3.738, "c": 10.137, "beta": 94.17}, "sites": [["La", "2m", 0.255, 0, 0.5538], ["La", "2m", 0.3313, 0, 0.134], ["Cu", "2n", 0.4422, 0.5, 0.373], ["In", "1b", 0, 0.5, 0], ["In", "2n", 0.0537, 0.5, 0.3064], ["In", "2n", 0.3107, 0.5, 0.8383]]}}, "notes_on_the_results": {"notes": ["No lower state came from starting with parallel or opposed spins. The relaxation ended with a net 0.14 μB in its cell of 11 atoms, which counts as only a trace, so the final run had no spin."]}, "run_times": {"relaxation_and_ground_state": ["The learned potential PET-MAD, first guess at the structure, which DFT may not use (11 atoms): 7 s on 4 vCPUs (AMD EPYC).", "r²SCAN single point, 3 runs (11 atoms): from 13 s (120 k-points, light settings) to 21 s (36 k-points, spin-polarised) on 4 vCPUs (Intel Xeon), summing to 49 s.", "r²SCAN single point, 9 runs: from 18 s to 44 s (both of those: 11 atoms, 120 k-points, spin-polarised, light settings) on 16 vCPUs, summing to 4.1 min.", "r²SCAN relaxation, 3 runs (11 atoms, spin-polarised): from 80 s to 1.9 min (both of those: 140 k-points, 7 steps) on 16 vCPUs (Intel Xeon), summing to 4.7 min.", "r²SCAN single point with band energies (11 atoms, 144 k-points, bands at 226 k-points): 18 s on 16 vCPUs (Intel Xeon).", "Together these used 2.5 vCPU-hours."]}}